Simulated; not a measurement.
{"material": "Si₀.₈₁₂₅Ge₀.₁₈₇₅/Si₀.₄₀₆₂₅Ge₀.₅₉₃₇₅ on Si(001)", "family": "junctions of silicon, germanium and tin", "design": {"substrate": "Si", "face": "001", "first": "Si0.8125Ge0.1875", "second": "Si0.40625Ge0.59375"}, "junction": "Si₀.₈₁₂₅Ge₀.₁₈₇₅/Si₀.₄₀₆₂₅Ge₀.₅₉₃₇₅ on Si(001)", "substrate": "Si", "face": "001", "method": "VASP. Each layer is strained to the substrate's lattice and relaxed in r²SCAN+rVV10. Its band edges are HSE06's, plus the shift that spin–orbit coupling gives the valence edge in r²SCAN. A superlattice of the two, relaxed in r²SCAN, lines them up. An alloy's conduction edge is the centre of its lowest unfolded valley. Its valence edge comes from the centre of its cell's three top levels, split again by the standard three-band formula, with its parents' calculated splitting under this strain and the cell's own strength of spin–orbit coupling.", "check_against_measurements": {"summary": "Against 19 measured junctions on (001), the barrier for holes missed by 0.10 eV on average, which passed narrowly. Most were measured by only one laboratory each, 17 have pure silicon as one side, and only three differ in tin, by up to 10%. The four barriers for electrons all join silicon to alloys with at most 35% germanium, so those in germanium-rich or tin alloys are unchecked, as are junctions of germanium with its tin alloys, the (110) face and the gaps.", "properties": {"barrier for holes": {"bar": "met", "least_change_taken_as_resolved": "0.2 eV"}, "barrier for electrons": {"bar": "missed, with only four measured junctions against the six needed, though those were 0.05 eV off on average", "least_change_taken_as_resolved": "0.2 eV"}}}, "limits": "The atoms are at rest and the interfaces abrupt. Each layer is taken as coherent and uniform, whether or not it could be grown so. This method's gaps are mostly too small, by up to about 0.3 eV in cubic III–V compounds, 0.5 in cubic II–VI ones and 0.9 in ZnO, so it can close a narrow gap that is really open. Against the centre of the top levels in cells of 256 atoms, in r²SCAN without spin–orbit coupling, an alloy's valence edge was mostly within 0.04 eV, but up to 0.12 too low in alloys of very unlike anions, whose highest, partly localised level lay up to 0.18 above it. The small cell also mixes the valleys, so the conduction edge can lie 0.3 eV above the cell's lowest level, and is then uncertain by about 0.1.", "definition": "A barrier is the step in energy that a carrier meets in passing from the first layer into the second, as the mean of the superlattice's two interfaces. For electrons it is the second layer's conduction edge less the first's, and for holes the first layer's valence edge less the second's.", "barriers_eV": {"HSE06": {"electrons": 0.155, "holes": -0.389}, "HSE06 with spin–orbit coupling": {"electrons": 0.155, "holes": -0.422}}, "alignment_as_calculated": "of type II, with electrons in the first layer and holes in the second, whose edges lie 0.56 eV apart, though its smaller barrier is near enough to zero for the method's error to change the type", "first_layer": {"material": "Si0.8125Ge0.1875", "cell": "one special quasirandom structure of 32 atoms", "unstrained_a_by_Vegards_law_A": 5.473, "mean_strain_in_plane_percent": -0.75, "strain_along_growth_axis_percent": 0.39, "mean_tensile_stress_in_plane_GPa": -1.2, "mean_bond_lengths_A": {"Ge–Ge": 2.424, "Si–Ge": 2.381, "Si–Si": 2.349}, "band_gap_eV": {"HSE06": 1.014, "HSE06 with spin–orbit coupling": 0.98}, "HSE06_valleys_above_conduction_edge_eV": {"Δ": [0.0, 0.0, 0.09], "X": [0.09, 0.09, 0.2], "L": [0.93, 0.92, 0.92, 0.93], "Γ": [2.13]}, "splitting_of_top_two_valence_bands_from_its_parents_under_this_strain_eV": 0.043, "small_cells_own_highest_level_above_the_valence_edge_eV": -0.001, "structure_before_relaxing": {"cell_A": [[7.682, 0.0, 0.0], [0.0, 7.682, 0.0], [0.0, 0.0, 11.024]], "symbols": ["Si", "Si", "Si", "Si", "Si", "Si", "Ge", "Si", "Si", "Ge", "Si", "Si", "Si", "Si", "Si", "Si", "Si", "Ge", "Ge", "Si", "Si", "Si", "Si", "Ge", "Si", "Si", "Si", "Si", "Si", "Si", "Si", "Ge"], "positions_A": [[0.0, 0.0, 0.689], [1.92, 0.0, 2.067], [1.92, 1.92, 3.445], [0.0, 1.92, 4.823], [0.0, 0.0, 6.201], [1.92, 0.0, 7.579], [1.92, 1.92, 8.957], [0.0, 1.92, 10.335], [0.0, 3.841, 0.689], [1.92, 3.841, 2.067], [1.92, 5.762, 3.445], [0.0, 5.762, 4.823], [0.0, 3.841, 6.201], [1.92, 3.841, 7.579], [1.92, 5.762, 8.957], [0.0, 5.762, 10.335], [3.841, 0.0, 0.689], [5.762, 0.0, 2.067], [5.762, 1.92, 3.445], [3.841, 1.92, 4.823], [3.841, 0.0, 6.201], [5.762, 0.0, 7.579], [5.762, 1.92, 8.957], [3.841, 1.92, 10.335], [3.841, 3.841, 0.689], [5.762, 3.841, 2.067], [5.762, 5.762, 3.445], [3.841, 5.762, 4.823], [3.841, 3.841, 6.201], [5.762, 3.841, 7.579], [5.762, 5.762, 8.957], [3.841, 5.762, 10.335]]}, "structure_after_relaxing": {"cell_A": [[7.682, 0.0, 0.0], [0.0, 7.682, 0.0], [0.0, 0.0, 10.989]], "symbols": ["Si", "Si", "Si", "Si", "Si", "Si", "Ge", "Si", "Si", "Ge", "Si", "Si", "Si", "Si", "Si", "Si", "Si", "Ge", "Ge", "Si", "Si", "Si", "Si", "Ge", "Si", "Si", "Si", "Si", "Si", "Si", "Si", "Ge"], "positions_A": [[0.023, -0.006, 0.666], [1.912, -0.001, 2.071], [1.917, 1.897, 3.459], [0.024, 1.92, 4.837], [-0.003, -0.007, 6.176], [1.914, -0.027, 7.531], [1.896, 1.924, 8.904], [-0.024, 1.921, 10.311], [-0.022, 3.849, 0.667], [1.914, 3.841, 2.072], [1.917, 5.784, 3.458], [-0.003, 5.761, 4.811], [0.004, 3.847, 6.176], [1.914, 3.869, 7.531], [1.896, 5.758, 8.904], [0.003, 5.762, 10.286], [3.817, -0.007, 0.707], [5.768, -0.029, 2.054], [5.764, 1.945, 3.459], [3.817, 1.92, 4.838], [3.845, -0.008, 6.187], [5.769, -0.0, 7.546], [5.786, 1.917, 8.906], [3.867, 1.921, 10.315], [3.863, 3.85, 0.707], [5.769, 3.869, 2.056], [5.765, 5.739, 3.458], [3.844, 5.761, 4.812], [3.838, 3.848, 6.187], [5.769, 3.841, 7.546], [5.785, 5.765, 8.905], [3.837, 5.762, 10.286]]}}, "second_layer": {"material": "Si0.40625Ge0.59375", "cell": "one special quasirandom structure of 32 atoms", "unstrained_a_by_Vegards_law_A": 5.561, "mean_strain_in_plane_percent": -2.32, "strain_along_growth_axis_percent": 1.48, "mean_tensile_stress_in_plane_GPa": -3.8, "mean_bond_lengths_A": {"Ge–Ge": 2.416, "Si–Ge": 2.373, "Si–Si": 2.342}, "band_gap_eV": {"HSE06": 0.78, "HSE06 with spin–orbit coupling": 0.713}, "HSE06_valleys_above_conduction_edge_eV": {"Δ": [0.0, 0.0, 0.33], "X": [0.15, 0.14, 0.42], "L": [0.51, 0.53, 0.53, 0.53], "Γ": [1.61]}, "splitting_of_top_two_valence_bands_from_its_parents_under_this_strain_eV": 0.105, "small_cells_own_highest_level_above_the_valence_edge_eV": 0.003, "structure_before_relaxing": {"cell_A": [[7.682, 0.0, 0.0], [0.0, 7.682, 0.0], [0.0, 0.0, 11.37]], "symbols": ["Si", "Si", "Ge", "Ge", "Ge", "Si", "Si", "Ge", "Ge", "Ge", "Ge", "Ge", "Ge", "Si", "Ge", "Ge", "Si", "Ge", "Si", "Ge", "Ge", "Si", "Ge", "Si", "Si", "Ge", "Ge", "Si", "Ge", "Ge", "Si", "Si"], "positions_A": [[0.0, 0.0, 0.711], [1.92, 0.0, 2.132], [1.92, 1.92, 3.553], [0.0, 1.92, 4.974], [0.0, 0.0, 6.396], [1.92, 0.0, 7.817], [1.92, 1.92, 9.238], [0.0, 1.92, 10.659], [0.0, 3.841, 0.711], [1.92, 3.841, 2.132], [1.92, 5.762, 3.553], [0.0, 5.762, 4.974], [0.0, 3.841, 6.396], [1.92, 3.841, 7.817], [1.92, 5.762, 9.238], [0.0, 5.762, 10.659], [3.841, 0.0, 0.711], [5.762, 0.0, 2.132], [5.762, 1.92, 3.553], [3.841, 1.92, 4.974], [3.841, 0.0, 6.396], [5.762, 0.0, 7.817], [5.762, 1.92, 9.238], [3.841, 1.92, 10.659], [3.841, 3.841, 0.711], [5.762, 3.841, 2.132], [5.762, 5.762, 3.553], [3.841, 5.762, 4.974], [3.841, 3.841, 6.396], [5.762, 3.841, 7.817], [5.762, 5.762, 9.238], [3.841, 5.762, 10.659]]}, "structure_after_relaxing": {"cell_A": [[7.682, 0.0, 0.0], [0.0, 7.682, 0.0], [0.0, 0.0, 11.286]], "symbols": ["Si", "Si", "Ge", "Ge", "Ge", "Si", "Si", "Ge", "Ge", "Ge", "Ge", "Ge", "Ge", "Si", "Ge", "Ge", "Si", "Ge", "Si", "Ge", "Ge", "Si", "Ge", "Si", "Si", "Ge", "Ge", "Si", "Ge", "Ge", "Si", "Si"], "positions_A": [[0.024, -0.001, 0.719], [1.932, -0.008, 2.062], [1.927, 1.886, 3.486], [-0.023, 1.912, 4.922], [-0.003, 0.004, 6.411], [1.936, 0.024, 7.786], [1.956, 1.916, 9.161], [0.034, 1.887, 10.569], [-0.005, 3.842, 0.695], [1.959, 3.85, 2.084], [1.955, 5.797, 3.511], [0.012, 5.769, 4.946], [0.027, 3.835, 6.382], [1.934, 3.816, 7.79], [1.951, 5.764, 9.164], [-0.022, 5.796, 10.573], [3.818, 0.003, 0.673], [5.752, 0.025, 2.083], [5.753, 1.914, 3.515], [3.862, 1.908, 4.926], [3.843, -0.022, 6.376], [5.745, -0.026, 7.791], [5.728, 1.888, 9.188], [3.81, 1.914, 10.591], [3.845, 3.839, 0.648], [5.722, 3.815, 2.107], [5.728, 5.766, 3.539], [3.829, 5.774, 4.95], [3.814, 3.862, 6.346], [5.75, 3.87, 7.797], [5.732, 5.794, 9.192], [3.86, 5.77, 10.595]]}}, "superlattice_before_relaxing": {"cell_A": [[7.682, 0.0, 0.0], [0.0, 7.682, 0.0], [0.0, 0.0, 33.413]], "symbols": ["Si", "Si", "Si", "Si", "Si", "Si", "Ge", "Si", "Si", "Ge", "Si", "Si", "Si", "Si", "Si", "Si", "Si", "Ge", "Ge", "Si", "Si", "Si", "Si", "Ge", "Si", "Si", "Si", "Si", "Si", "Si", "Si", "Ge", "Si", "Si", "Si", "Si", "Si", "Ge", "Si", "Si", "Si", "Ge", "Ge", "Si", "Si", "Si", "Si", "Si", "Si", "Si", "Ge", "Ge", "Ge", "Si", "Si", "Ge", "Ge", "Ge", "Ge", "Ge", "Ge", "Si", "Ge", "Ge", "Si", "Ge", "Si", "Ge", "Ge", "Si", "Ge", "Si", "Si", "Ge", "Ge", "Si", "Ge", "Ge", "Si", "Si", "Si", "Si", "Ge", "Ge", "Ge", "Ge", "Ge", "Ge", "Si", "Ge", "Si", "Ge", "Si", "Ge", "Ge", "Si"], "positions_A": [[0.023, 7.676, 0.666], [1.912, 7.681, 2.071], [1.917, 1.897, 3.459], [0.024, 1.92, 4.837], [7.679, 7.675, 6.176], [1.914, 7.655, 7.531], [1.896, 1.924, 8.904], [7.658, 1.921, 10.311], [7.66, 3.849, 0.667], [1.914, 3.841, 2.072], [1.917, 5.784, 3.458], [7.679, 5.761, 4.811], [0.004, 3.847, 6.176], [1.914, 3.869, 7.531], [1.896, 5.758, 8.904], [0.003, 5.762, 10.286], [3.817, 7.675, 0.707], [5.768, 7.653, 2.054], [5.764, 1.945, 3.459], [3.817, 1.92, 4.838], [3.845, 7.674, 6.187], [5.769, 7.682, 7.546], [5.786, 1.917, 8.906], [3.867, 1.921, 10.315], [3.863, 3.85, 0.707], [5.769, 3.869, 2.056], [5.765, 5.739, 3.458], [3.844, 5.761, 4.812], [3.838, 3.848, 6.187], [5.769, 3.841, 7.546], [5.785, 5.765, 8.905], [3.837, 5.762, 10.286], [0.023, 7.676, 11.656], [1.912, 7.681, 13.061], [1.917, 1.897, 14.448], [0.024, 1.92, 15.826], [7.66, 3.849, 11.656], [1.914, 3.841, 13.061], [1.917, 5.784, 14.447], [7.679, 5.761, 15.8], [3.817, 7.675, 11.696], [5.768, 7.653, 13.043], [5.764, 1.945, 14.448], [3.817, 1.92, 15.827], [3.863, 3.85, 11.696], [5.769, 3.869, 13.045], [5.765, 5.739, 14.447], [3.844, 5.761, 15.801], [0.024, 7.681, 17.203], [1.932, 7.674, 18.545], [1.927, 1.886, 19.97], [7.659, 1.912, 21.406], [7.679, 0.004, 22.895], [1.936, 0.024, 24.27], [1.956, 1.916, 25.645], [0.034, 1.887, 27.053], [7.677, 3.842, 17.178], [1.959, 3.85, 18.568], [1.955, 5.797, 19.995], [0.012, 5.769, 21.429], [0.027, 3.835, 22.866], [1.934, 3.816, 24.274], [1.951, 5.764, 25.648], [7.66, 5.796, 27.057], [3.818, 0.003, 17.157], [5.752, 0.025, 18.567], [5.753, 1.914, 19.999], [3.862, 1.908, 21.41], [3.843, 7.66, 22.86], [5.745, 7.656, 24.274], [5.728, 1.888, 25.672], [3.81, 1.914, 27.075], [3.845, 3.839, 17.131], [5.722, 3.815, 18.591], [5.728, 5.766, 20.023], [3.829, 5.774, 21.434], [3.814, 3.862, 22.83], [5.75, 3.87, 24.281], [5.732, 5.794, 25.676], [3.86, 5.77, 27.078], [0.024, 7.681, 28.489], [1.932, 7.674, 29.831], [1.927, 1.886, 31.256], [7.659, 1.912, 32.692], [7.677, 3.842, 28.464], [1.959, 3.85, 29.854], [1.955, 5.797, 31.281], [0.012, 5.769, 32.716], [3.818, 0.003, 28.443], [5.752, 0.025, 29.853], [5.753, 1.914, 31.285], [3.862, 1.908, 32.696], [3.845, 3.839, 28.417], [5.722, 3.815, 29.877], [5.728, 5.766, 31.309], [3.829, 5.774, 32.72]]}, "superlattice_after_relaxing": {"cell_A": [[7.682, 0.0, 0.0], [0.0, 7.682, 0.0], [0.0, 0.0, 33.413]], "symbols": ["Si", "Si", "Si", "Si", "Si", "Si", "Ge", "Si", "Si", "Ge", "Si", "Si", "Si", "Si", "Si", "Si", "Si", "Ge", "Ge", "Si", "Si", "Si", "Si", "Ge", "Si", "Si", "Si", "Si", "Si", "Si", "Si", "Ge", "Si", "Si", "Si", "Si", "Si", "Ge", "Si", "Si", "Si", "Ge", "Ge", "Si", "Si", "Si", "Si", "Si", "Si", "Si", "Ge", "Ge", "Ge", "Si", "Si", "Ge", "Ge", "Ge", "Ge", "Ge", "Ge", "Si", "Ge", "Ge", "Si", "Ge", "Si", "Ge", "Ge", "Si", "Ge", "Si", "Si", "Ge", "Ge", "Si", "Ge", "Ge", "Si", "Si", "Si", "Si", "Ge", "Ge", "Ge", "Ge", "Ge", "Ge", "Si", "Ge", "Si", "Ge", "Si", "Ge", "Ge", "Si"], "positions_A": [[0.025, 7.685, 0.699], [1.922, 7.684, 2.08], [1.924, 1.899, 3.465], [0.024, 1.921, 4.833], [7.678, 7.674, 6.171], [1.913, 7.654, 7.526], [1.894, 1.925, 8.899], [7.657, 1.922, 10.307], [7.666, 3.841, 0.69], [1.925, 3.839, 2.074], [1.92, 5.783, 3.459], [7.678, 5.76, 4.807], [0.003, 3.848, 6.172], [1.913, 3.869, 7.526], [1.895, 5.757, 8.899], [0.002, 5.761, 10.279], [3.814, 7.661, 0.696], [5.759, 7.655, 2.059], [5.758, 1.949, 3.461], [3.817, 1.921, 4.845], [3.846, 7.673, 6.187], [5.77, 7.681, 7.543], [5.787, 1.917, 8.9], [3.868, 1.923, 10.309], [3.857, 3.865, 0.677], [5.757, 3.867, 2.047], [5.761, 5.735, 3.456], [3.844, 5.76, 4.815], [3.838, 3.849, 6.188], [5.77, 3.842, 7.543], [5.786, 5.765, 8.899], [3.838, 5.76, 10.28], [0.023, 7.674, 11.646], [1.913, 7.679, 13.047], [1.915, 1.892, 14.432], [0.028, 1.891, 15.812], [7.657, 3.849, 11.651], [1.911, 3.842, 13.055], [1.917, 5.788, 14.438], [7.682, 5.789, 15.79], [3.816, 7.674, 11.685], [5.767, 7.65, 13.029], [5.766, 1.935, 14.44], [3.813, 1.914, 15.81], [3.865, 3.85, 11.695], [5.771, 3.87, 13.047], [5.765, 5.747, 14.445], [3.84, 5.766, 15.797], [0.017, 7.675, 17.182], [1.925, 7.673, 18.539], [1.924, 1.881, 19.972], [7.658, 1.91, 21.409], [7.678, 0.005, 22.901], [1.938, 0.025, 24.274], [1.957, 1.916, 25.648], [0.036, 1.886, 27.056], [7.686, 3.846, 17.165], [1.953, 3.85, 18.581], [1.952, 5.802, 19.998], [0.013, 5.769, 21.437], [0.028, 3.834, 22.871], [1.935, 3.815, 24.278], [1.952, 5.764, 25.651], [7.661, 5.798, 27.062], [3.824, -0.002, 17.168], [5.758, 0.018, 18.571], [5.757, 1.914, 19.995], [3.864, 1.907, 21.408], [3.844, 7.66, 22.862], [5.744, 7.655, 24.279], [5.727, 1.886, 25.676], [3.81, 1.913, 27.078], [3.835, 3.841, 17.148], [5.728, 3.82, 18.589], [5.731, 5.765, 20.03], [3.829, 5.774, 21.436], [3.813, 3.861, 22.832], [5.749, 3.87, 24.285], [5.731, 5.796, 25.68], [3.861, 5.771, 27.082], [0.027, 7.683, 28.496], [1.935, 7.674, 29.844], [1.932, 1.898, 31.26], [7.661, 1.918, 32.699], [7.676, 3.842, 28.468], [1.962, 3.852, 29.849], [1.961, 5.788, 31.285], [0.009, 5.766, 32.715], [3.815, 0.004, 28.447], [5.75, 0.028, 29.852], [5.749, 1.909, 31.292], [3.86, 1.911, 32.718], [3.848, 3.839, 28.417], [5.719, 3.814, 29.884], [5.722, 5.773, 31.308], [3.832, 5.774, 32.737]]}, "run_times": ["r²SCAN+rVV10 relaxation of a strained layer in VASP, 2 runs (32 atoms): 880 to 1,162 s each on 16 vCPUs (AMD EPYC, Intel Xeon).", "r²SCAN and HSE06 levels of a strained layer in VASP, 2 runs (32 atoms): 629 to 2,318 s each on 16 vCPUs (AMD EPYC).", "r²SCAN levels of a strained layer, without and with spin–orbit coupling, in VASP, 2 runs (32 atoms): 395 to 654 s each on 16 vCPUs (Intel Xeon).", "r²SCAN relaxation of the superlattice in VASP (96 atoms): 544 s on 60 vCPUs (Intel Xeon)."]}